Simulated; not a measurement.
{"formula": "Rb2AgCeBr6", "space_group": "P2_1/c", "property": "magnetic ordering temperature, exchange couplings and magnons", "method": {"name": "r²SCAN+U (U = 1 eV on Ce) fit to collinear orders' energies, with a classical Monte Carlo", "program": "The DFT code and UppASD 6.0.2", "known_error": "Our tests had too few crystals with such spins to give its error."}, "notes": ["These values belong to the calculated collinear order, which may well not be the real one, and another order would have others.", "The couplings are from the energies of collinear orders, with the relaxed crystal held. 13 runs were made, in cells of up to 40 atoms. The k-meshes have 8 to 18 points.", "The Curie–Weiss temperature is much rougher than an ordering temperature, and can have the wrong sign where couplings compete.", "With the same couplings, quantum spins S would have mean-field and Curie–Weiss temperatures (S + 1)/S times as large as these classical ones.", "With a U the couplings and magnons may still be too strong. Classical spins order too low, which can hide that in the temperature.", "The remaining notes are on the crystal's structure and ground state.", "In our tests on UO₂, CeO₂ and CeF₃, the gap in r²SCAN+U was about 1 to 3 eV too narrow (against the measured gaps in Chen and Kaltsoyannis, J. Phys. Chem. C 126, 11426, 2022; Lukens et al., Chemical Science, 2023; and Itoh et al., Journal of Luminescence, 2009).", "r²SCAN+U can choose the wrong magnetic order, or give one to a crystal that really has none."], "caution": "Some of these results are doubtful; see the notes after them.", "structure": {"cell": {"a": 7.779, "b": 8.15, "c": 13.534, "beta": 124.31}, "sites": [["Rb", "4e", 0.2252, 0.0707, 0.7484], ["Ag", "2a", 0, 0, 0], ["Ce", "2d", 0.5, 0, 0.5], ["Br", "4e", 0.1528, 0.2002, 0.4566], ["Br", "4e", 0.2613, 0.701, 0.4588], ["Br", "4e", 0.3312, 0.0147, 0.2461]], "relaxed_in": "r²SCAN+U (U = 1 eV on Ce)", "starting_structure": "a calculated one from the Alexandria database"}, "values": {"curie_temperature_K": null}, "ground_state": {"method": "r²SCAN+U", "program": "dft", "energy_above_hull_meV_per_atom": 23, "magnetic_order": "ferromagnetic", "kind_of_order_is_decided_in_this_method": false}, "notes_on_the_results": {"notes": ["Because of the f moments of Ce, none of the figures below is given as a value.", "They are fitted to E = −Σ J e·e over pairs of unit vectors, so a positive J favours parallel spins. There are 4 couplings, out to 8.1 Å, which take in those of longer bonds. The fit misses the energies by 0.00 meV per spin, where those energies span 0.08 meV per spin. The spins are Ce 1.0 μB, by the orders' net moments. Spin–orbit coupling is left out, and the functional describes the f moments of Ce badly, so what follows may be far from the truth. One of the orders lies 0.08 meV per spin below the calculated order.", "The chief couplings in meV, each with the first atom's number of such neighbours: Ce–Ce −0.01 (2 at 7.78 Å), −0.01 (4 at 7.90 Å), −0.01 (4 at 7.97 Å), −0.01 (2 at 8.15 Å).", "All of one atom's couplings add up to: Ce −0.10 meV.", "Cooled in UppASD, the model ends in another collinear order, 0.08 meV per spin below this order. In that state the Ce–Ce pairs at 7.90 Å that are parallel in this order have a mean cosine of −1.00, and the Ce–Ce pairs at 7.97 Å that are parallel in this order have a mean cosine of −1.00.", "In a classical Monte Carlo (UppASD) the cooled state orders at 0.12 K, against 0.20 K in mean field. That state isn't the collinear order that was calculated. The Curie–Weiss temperature is −0.41 K for these classical spins.", "The remaining notes are on the crystal's structure and ground state.", "The magnetic order is undecided, since the lowest states are too close to rank with confidence. The spins lie 7.8 Å or more apart and hardly couple, so they would be paramagnetic at all but the lowest temperatures."]}, "run_times": {"this_property": ["r²SCAN+U single point, 13 runs (spin-polarised): from 40 s (20 atoms, 18 k-points) to 2.0 min (40 atoms, 9 k-points) on 16 vCPUs, summing to 16 min.", "UppASD, classical Heisenberg Monte Carlo temperature scan with the model's ground state (2 spins and 12 couplings per cell, supercells of some thousands of spins): 25 s on 16 vCPUs (AMD EPYC).", "Together these used 4.4 vCPU-hours."]}}